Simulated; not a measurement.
{"formula": "C16H13N3O5S", "space_group": "P-1", "property": "relaxed structure and formation energy", "method": {"name": "r²SCAN+rVV10", "program": "dft", "known_error": "On molecular and organic crystals with hydrogen in our tests, none with a Hubbard U, it put 14 formation energies 0.1 eV per atom below their measured enthalpies, and made volumes 5% too small, on average. Its competing phases and elements may have used any of our builds. Put on one zero, their energies agreed within 0.13 meV per atom in nine of ten, but about one magnetic run in fifty ended in another state."}, "notes": ["The hull is built from a list of measured and predicted phases of these elements, in the same method. Most of those were relaxed by a learned potential and then loosely by DFT, which in a few left the potential's cell as it was.", "The formation energy leaves out zero-point energy, which matters with so much hydrogen, and in our tests those of compounds rich in N–H bonds lay 0.06 to 0.19 eV per atom below their measured enthalpies.", "The cohesive energy is relative to free atoms, and not to free molecules.", "An organic compound can lie far above the hull and still keep, since its bonds change only over high barriers.", "The groups are judged by their atoms' distances, and leave out bonds to metals.", "A label such as C1 counts that element's sites, in the structure's order.", "The formation energy is relative to graphite, H₂ molecules, O₂ molecules, N₂ molecules and orthorhombic S₈.", "Our list of phases has no other structure of this formula, so none was compared.", "In a crystal of molecules, the gap in r²SCAN+rVV10 was typically 35 to 45% narrower than by G₀W₀ in our tests."], "structure": {"cell": {"a": 5.82, "b": 7.24, "c": 17.636, "alpha": 78.03, "beta": 88.53, "gamma": 84.35}, "sites": [["C", "2i", 0.0109, 0.4071, 0.1867], ["C", "2i", 0.0213, 0.9079, 0.1399], ["C", "2i", 0.0773, 0.2543, 0.5022], ["C", "2i", 0.0731, 0.8345, 0.4439], ["C", "2i", 0.0779, 0.6128, 0.883], ["C", "2i", 0.1113, 0.643, 0.7444], ["C", "2i", 0.1504, 0.2123, 0.6597], ["C", "2i", 0.1654, 0.1823, 0.7445], ["C", "2i", 0.1603, 0.1335, 0.9015], ["C", "2i", 0.269, 0.3225, 0.5284], ["C", "2i", 0.2905, 0.6861, 0.8817], ["C", "2i", 0.3055, 0.3035, 0.6072], ["C", "2i", 0.3253, 0.7131, 0.7453], ["C", "2i", 0.3547, 0.1974, 0.8612], ["C", "2i", 0.3599, 0.2207, 0.7811], ["C", "2i", 0.4154, 0.7389, 0.8139], ["H", "2i", 0.015, 0.4267, 0.0632], ["H", "2i", 0.0436, 0.2692, 0.4412], ["H", "2i", 0.0383, 0.6271, 0.6906], ["H", "2i", 0.1427, 0.926, 0.3295], ["H", "2i", 0.1735, 0.9635, 0.1102], ["H", "2i", 0.1746, 0.4657, 0.1878], ["H", "2i", 0.15, 0.1168, 0.9639], ["H", "2i", 0.2258, 0.8932, 0.4585], ["H", "2i", 0.3895, 0.3899, 0.4863], ["H", "2i", 0.4501, 0.362, 0.628], ["H", "2i", 0.4229, 0.1998, 0.1854], ["H", "2i", 0.4981, 0.2313, 0.8921], ["H", "2i", 0.51, 0.2693, 0.7483], ["O", "2i", 0.2782, 0.6616, 0.0144], ["O", "2i", 0.3343, 0.8068, 0.5951], ["O", "2i", 0.3552, 0.4161, 0.3394], ["O", "2i", 0.375, 0.0827, 0.3316], ["O", "2i", 0.4276, 0.221, 0.0484], ["N", "2i", 0.0212, 0.8828, 0.2168], ["N", "2i", 0.0318, 0.853, 0.3683], ["N", "2i", 0.3871, 0.7104, 0.9539], ["S", "2i", 0.4961, 0.7601, 0.6593]], "relaxed_in": "r²SCAN+rVV10", "before_relaxation": {"source": "a measured one from the Crystallography Open Database", "space_group": "P-1", "cell": {"a": 5.953, "b": 7.467, "c": 17.88, "alpha": 79.08, "beta": 89.12, "gamma": 87.94}, "sites": [["C", "2i", 0.0112, 0.4023, 0.1913], ["C", "2i", 0.0138, 0.903, 0.1436], ["C", "2i", 0.072, 0.2523, 0.5046], ["C", "2i", 0.0751, 0.8369, 0.443], ["C", "2i", 0.0758, 0.6174, 0.8773], ["C", "2i", 0.1093, 0.6485, 0.7417], ["C", "2i", 0.1473, 0.2142, 0.6588], ["C", "2i", 0.1649, 0.1867, 0.7425], ["C", "2i", 0.1657, 0.1399, 0.8963], ["C", "2i", 0.2602, 0.3224, 0.5302], ["C", "2i", 0.2858, 0.6898, 0.8774], ["C", "2i", 0.2977, 0.3059, 0.6072], ["C", "2i", 0.3213, 0.7193, 0.7435], ["C", "2i", 0.354, 0.2062, 0.8564], ["C", "2i", 0.3558, 0.2287, 0.778], ["C", "2i", 0.4108, 0.7426, 0.8118], ["H", "2i", 0.0047, 0.4172, 0.0776], ["H", "2i", 0.0453, 0.2652, 0.4527], ["H", "2i", 0.0484, 0.6353, 0.6955], ["H", "2i", 0.125, 0.919, 0.3364], ["H", "2i", 0.1389, 0.951, 0.1162], ["H", "2i", 0.1527, 0.4503, 0.1928], ["H", "2i", 0.1601, 0.1244, 0.9491], ["H", "2i", 0.2037, 0.8855, 0.459], ["H", "2i", 0.3633, 0.3815, 0.4953], ["H", "2i", 0.4235, 0.3563, 0.6241], ["H", "2i", 0.4488, 0.2076, 0.1865], ["H", "2i", 0.4785, 0.2354, 0.882], ["H", "2i", 0.482, 0.2711, 0.7497], ["O", "2i", 0.2667, 0.677, 0.0073], ["O", "2i", 0.3309, 0.8147, 0.5971], ["O", "2i", 0.3741, 0.3899, 0.3423], ["O", "2i", 0.385, 0.0743, 0.3304], ["O", "2i", 0.4312, 0.2265, 0.0504], ["N", "2i", 0.0189, 0.8797, 0.2192], ["N", "2i", 0.0334, 0.8537, 0.3688], ["N", "2i", 0.381, 0.7146, 0.9498], ["S", "2i", 0.4869, 0.7725, 0.659]]}}, "values": {"formation_energy_eV_per_atom": -0.178, "energy_above_hull_meV_per_atom": 313, "cohesive_energy_eV_per_atom": 5.06, "band_gap_eV": 2.37, "gap_is_direct": false, "least_direct_gap_eV": 2.41, "density_g_per_cm3": 1.65, "volume_Å3_per_atom": 9.52, "magnetic_order": "none", "covalent_groups_of_non_metals_per_formula_unit": {"C6H4NO5S": 1, "C10H9N2": 1}, "dimensions_of_bonding": 0, "is_polar": false, "nearest_neighbours_Å": {"H–N": 1.03, "C–H": 1.08, "O–N": 1.23, "C–N": 1.33, "C–C": 1.38, "O–S": 1.46}, "neighbours": {"C1, C3, C5, C6, C9, C10, C12, C14, C15 and C16": "1 H at 1.08 Å and 2 C at 1.38 to 1.40 Å (C–C–C 118 to 121°)", "C2 and C4": "1 H at 1.08 to 1.09 Å, 1 N at 1.33 to 1.34 Å and 1 C at 1.38 to 1.39 Å (N–C–C 120 to 123°)", "C7, C8 and C11": "1 N at 1.34 to 1.46 Å and 2 C at 1.39 to 1.47 Å", "C13": "2 C at 1.39 Å (121° apart) and 1 S at 1.78 Å", "H1, H2, H3, H5, H6, H7, H8, H9, H10, H11, H12 and H13": "1 C at 1.08 to 1.09 Å", "H4": "1 N at 1.03 Å, facing 1 O at 1.85 Å (N–H···O 138°)", "O1 and O5": "1 N at 1.23 Å", "O2, O3 and O4": "1 S at 1.46 to 1.47 Å", "N1": "2 C at 1.33 and 1.34 Å (118° apart)", "N2": "1 H at 1.03 Å and 2 C at 1.34 and 1.35 Å (C–N–C 124°)", "N3": "2 O at 1.23 Å (123° apart) and 1 C at 1.46 Å", "S": "3 O (2 at 1.46 and 1 at 1.47 Å) and 1 C at 1.78 Å"}, "lowest_mixture_of_other_formulas": [{"formula": "C", "share_of_atoms": 0.408}, {"formula": "(NH4)2SO4", "space_group": "Pna2_1", "share_of_atoms": 0.296, "formation_energy_eV_per_atom": -0.92, "structure_is_from": "the Materials Project"}, {"formula": "(NH4)2CO3·H2O", "space_group": "Pnma", "share_of_atoms": 0.224, "formation_energy_eV_per_atom": -0.855, "structure_is_from": "OQMD"}, {"formula": "(NH4)2S", "space_group": "Fm-3m", "share_of_atoms": 0.072, "formation_energy_eV_per_atom": -0.377, "structure_is_from": "OQMD"}], "energy_above_that_mixture_meV_per_atom": 313}, "measured": ["Measured at 296 K: a = 5.953 Å, b = 7.467 Å, c = 17.880 Å, α = 79.08°, β = 89.12° and γ = 87.94° (Temel et al., Acta Crystallographica E, 2010; COD 2225231). The relaxed volume is 7.2% smaller. In the measured cell, the relaxed fractional coordinates put every atom within 0.27 Å of its measured place."], "notes_on_the_results": {"notes": ["DFT reaches this structure both by itself and after a learned potential has taken the relaxation's first steps. No distortion of lower symmetry was looked for, except any that an order of spins or orbitals brings, so the crystal may be unstable against one.", "Its volume ends 7% smaller than in the measured structure from which it began. The calculation leaves out thermal and zero-point expansion.", "The strongest bonds, judged by their lengths, form separate C₁₀H₉N₂ and C₆H₄O₅NS groups, and the shortest contact between those is H–O at 1.85 Å. Between atoms other than H it is O–N at 2.70 Å.", "No moments survive from a start with parallel spins.", "The band gap is indirect, from the zone-boundary point k = (0, 0.5, 0.5) to the zone-boundary point k = (0.5, 0, 0). The least direct gap lies at the zone-boundary point k = (0.5, 0, 0). Here k is in the reciprocal axes of the conventional cell."]}, "run_times": {"relaxation_and_ground_state": ["The learned potential PET-MAD, first guess at the structure, which DFT may not use (76 atoms): 49 s on 4 vCPUs (Intel Xeon).", "r²SCAN+rVV10 single point, 2 runs (76 atoms, 12 k-points, spin-polarised): 16 to 23 s each on 16 vCPUs (Intel Xeon).", "r²SCAN+rVV10 relaxation, 5 runs (76 atoms): from 10 s (16 k-points, 2 steps) to 53 s (12 k-points, 14 steps) on 16 vCPUs, summing to 2.6 min.", "r²SCAN+rVV10 single point with band energies, 2 runs (76 atoms, 16 k-points): 28 s (bands at 29 k-points) and 39 s (bands at 59 k-points) on 16 vCPUs (Intel Xeon).", "Together these used 73 vCPU-minutes."]}}